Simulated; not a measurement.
{"formula": "BiTaO4", "space_group": "Pnna", "property": "a calculation that gave no result", "of": {"calculation": "a search for hops corrected by DFT", "settings": {"ion": "Bi", "by": "vacancy", "directions": 1}}, "method": {"name": "a search for hops corrected by DFT, for the crystal as relaxed in r²SCAN", "program": "UPET 0.3.1, and the DFT code"}, "notes": ["The remaining notes are on the crystal's structure and ground state.", "With spin–orbit coupling a gap in r²SCAN is usually too narrow, so it needn't be nearer the real one than the gap without."], "structure": {"cell": {"a": 5.66, "b": 11.801, "c": 4.985}, "sites": [["Bi", "4c", 0.25, 0, 0.2209], ["Ta", "4d", 0.6361, 0.25, 0.25], ["O", "8e", 0.0849, 0.0977, 0.9123], ["O", "8e", 0.1435, 0.6959, 0.0058]], "relaxed_in": "r²SCAN", "starting_structure": "a measured one from the Crystallography Open Database"}, "ground_state": {"method": "r²SCAN", "program": "dft", "energy_above_hull_meV_per_atom": 0, "magnetic_order": "none"}, "notes_on_the_results": {"notes": ["No barrier is given for Bi by vacancies, since DFT didn't settle the saddle in 10 steps from the learned potential's structure. The search ran in the learned potential PET-OMat, in a supercell of 48 atoms that repeats every 7.5 Å, with the crystal's lattice held. The vacancy is made by removing Bi³⁺, against a uniform background charge. A real vacancy may take a lower charge than that. Energies are counted from the vacancy's lowest form, and the potential's values, in the same supercell, are in brackets. Those come from structures that the potential relaxed and DFT didn't. The hop calculated in r²SCAN is one of 3.59 Å in the ac plane, with its saddle at 4.66 eV (1.49). DFT's steps broke off before they had settled the saddle at 4.66 eV, so that energy is only the last step's, and is no result. The potential's own energies, on structures that it relaxed and DFT didn't, give 1.49 eV in this supercell. Taken as they stand, DFT's give a path along a at 4.66 eV. That figure comes from a run that broke down, so it is no result. Within one search, any second potential only recalculates the energies, with no atom moved, and its figures aren't given here.", "The remaining notes are on the crystal's structure and ground state.", "Without spin–orbit coupling, a wide gap in r²SCAN of an oxide of Bi is typically within about 10% of the measured edge of absorption."]}, "run_times": {"this_calculation": ["The learned potential PET-MAD, relaxations and nudged elastic bands for a vacancy's hops (47 atoms, at least 1 path, minima and saddles relaxed again with 287 atoms): 5.4 min on 16 vCPUs (AMD EPYC).", "The learned potential PET-OMat, relaxations and nudged elastic bands for a vacancy's hops (47 atoms, at least 3 paths, minima and saddles relaxed again with 287 atoms): 9.8 min on 16 vCPUs (AMD EPYC).", "The learned potential PET-OMat, finite-difference Hessian to precondition DFT's steps, 2 runs (47 atoms): 23 to 24 s each on 4 vCPUs (AMD EPYC).", "r²SCAN single point, 18 runs (47 atoms, 1 k-point, charged cell): 9 to 14 s each on 4 vCPUs (AMD EPYC), summing to 3.2 min.", "Together these used 4.3 vCPU-hours."]}}